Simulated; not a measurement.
{"formula": "Ba2LaRhO6", "space_group": "Fm-3m", "property": "Bader charges", "method": {"name": "r²SCAN, with Bader's analysis of the density", "program": "our DFT code", "known_error": "In our tests on over 100 crystals, our DFT code's and VASP's mean charges of an element differed by 0.01 e in the median, and by about 0.3 e at most, in perchlorates, where our DFT code's match a calculation with all the electrons."}, "notes": ["A Bader charge is not an oxidation state: in a salt it's usually smaller, and in an alloy it also counts how the atoms share the space.", "Our own script averages the atoms' charges, and gives any maximum of the density on a bond between two like atoms of a non-metal or metalloid to those atoms.", "Electrons between the atoms, as in an electride, count as an atom's unless the density has a maximum there.", "The remaining notes are on the crystal's structure and ground state.", "Without a U, r²SCAN can turn an insulating oxide or halide with moments into a metal.", "r²SCAN can give a metal moments that are too large, or that the real one lacks, and can choose the wrong order."], "caution": "The crystal's structure or ground state is in some doubt; see the notes after the results.", "values": {"mean_charges_e": {"Ba": 1.59, "La": 2.04, "Rh": 1.86, "O": -1.18}, "mean_basin_volumes_Å3": {"Ba": 23.9, "La": 17.0, "Rh": 9.9, "O": 13.7}}, "structure": {"cell": {"a": 8.556}, "sites": [["Ba", "8c", 0.25, 0.25, 0.25], ["La", "4a", 0, 0, 0], ["Rh", "4b", 0.5, 0.5, 0.5], ["O", "24e", 0.272, 0, 0]], "relaxed_in": "r²SCAN", "starting_structure": "a calculated one from the Alexandria database"}, "ground_state": {"method": "r²SCAN", "program": "our DFT code", "energy_above_hull_meV_per_atom": 0, "magnetic_order": "ferromagnetic"}, "notes_on_the_results": {"notes": ["The remaining notes are on the crystal's structure and ground state.", "The Rh ions lie on a symmetry axis and, by a rough count from the net moment, may have their d level partly filled. Uniform strains that split it led to no clearly lower state, but no run started from a Jahn–Teller distortion that alternates from ion to ion. So r²SCAN could have missed a gap that needs such a distortion, or an order of the orbitals or charges.", "The ground state leaves out spin–orbit coupling, which is strong on Rh, and can change or remove the moments, and with them the order and any gap."]}, "run_times": {"this_property": ["Our DFT code, r²SCAN single point with Bader charges (10 atoms, 8×8×8 k-mesh, spin-polarised): 18 s on 4 vCPUs (AMD EPYC)."]}}